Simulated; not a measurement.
{"formula": "CsLiLa2S4", "space_group": "Cmcm", "property": "spin–orbit splittings at the band edges", "method": {"name": "r²SCAN with spin–orbit coupling", "program": "dft", "known_error": "In our tests on 11 semiconductors with no atom heavier than tellurium, r²SCAN's split-off energies were typically 5% under the measured ones (in Carrier and Wei, arXiv:cond-mat/0403409), while its gaps are usually too narrow, and its spin splittings have had only one test against measurement (Sakano et al., arXiv:1205.3005)."}, "notes": ["The bands, and so the gap, were made self-consistent with spin–orbit coupling, with no atom moved.", "The crystal has an inversion, which with time reversal keeps every level twofold, so no band's spins are split.", "Coordinates of k are in the reciprocal axes of the conventional cell.", "The remaining notes are on the crystal's structure and ground state.", "The gap in r²SCAN+rVV10 is typically 20 to 30% too narrow, by our tests."], "values": {"r²SCAN_gap_without_the_coupling_eV": 2.34, "r²SCAN_gap_with_the_coupling_eV": 2.34, "valence_top_at": "near k = (0, 1, 0.38)", "conduction_bottom_at": "zone-boundary point k = (0, 1, 0)", "valence_spin_splitting_meV": 0, "valence_spin_splitting_coefficient_α_eV_Å": 0, "conduction_spin_splitting_meV": 0, "conduction_spin_splitting_coefficient_α_eV_Å": 0}, "structure": {"cell": {"a": 4.265, "b": 14.385, "c": 14.502}, "sites": [["Cs", "4c", 0, 0.1047, 0.25], ["Li", "4c", 0, 0.8288, 0.25], ["La", "8f", 0, 0.3662, 0.0589], ["S", "4a", 0, 0, 0], ["S", "4c", 0, 0.4119, 0.25], ["S", "8f", 0, 0.2572, 0.6067]], "relaxed_in": "r²SCAN+rVV10", "starting_structure": "a calculated one from the Alexandria database"}, "ground_state": {"method": "r²SCAN+rVV10", "program": "dft", "energy_above_hull_meV_per_atom": 0, "magnetic_order": "none"}, "notes_on_the_results": {"notes": ["Without the coupling, neither edge is a threefold level that lies clear of the other bands, so no split-off energy is given."]}, "run_times": {"this_property": ["r²SCAN single point, 2 runs (16 atoms): 14 s (96 k-points) and 15 s (24 k-points) on 4 vCPUs.", "r²SCAN single point with band energies (16 atoms, 24 k-points, bands at 60 k-points): 12 s on 16 vCPUs (Intel Xeon).", "r²SCAN single point with band energies, 2 runs (16 atoms, 24 k-points): 9 s (bands at 9 k-points) and 13 s (bands at 20 k-points) on 4 vCPUs (AMD EPYC).", "r²SCAN+SOC single point with band energies (16 atoms, 24 k-points, with a search for the band edges over many further k-points): 37 s on 16 vCPUs (Intel Xeon).", "Together these used 16 vCPU-minutes."]}}